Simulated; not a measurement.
{"formula": "CuPO4", "space_group": "P2_1/c", "property": "band gap", "method": {"name": "HSE06, without phonons or spin–orbit coupling, but for the values that name the coupling", "program": "dft", "known_error": "In our one test on a compound with trivalent Cu, Ag or Au, the mixed-valent AgO, HSE06's gap was a few tenths of an eV narrower than the measured one, though it often overstates other metals' gaps between d levels."}, "notes": ["If this gap lies between the filled and the empty d levels of Cu, HSE06 may overstate it, since in pyrite it sets such levels over 1 eV farther apart than GW does (Zhang and Jiang, 2021, Front. Chem. 9, 747972).", "Coordinates of k are in the reciprocal axes of the conventional cell."], "caution": "The crystal's structure or ground state is in some doubt; see the notes after the results.", "structure": {"cell": {"a": 4.644, "b": 8.533, "c": 7.673, "beta": 117.66}, "sites": [["Cu", "2a", 0, 0, 0], ["Cu", "2d", 0.5, 0, 0.5], ["P", "4e", 0.1395, 0.1775, 0.6878], ["O", "4e", 0.1322, 0.1408, 0.2069], ["O", "4e", 0.1742, 0.6263, 0.9908], ["O", "4e", 0.2056, 0.1122, 0.889], ["O", "4e", 0.4451, 0.1377, 0.6651]], "relaxed_in": "r²SCAN", "starting_structure": "a calculated one from the Materials Project"}, "values": {"band_gap_eV": 1.66, "gap_type": "indirect", "valence_top_at": "zone-boundary point k = (0.5, 0, 0)", "conduction_bottom_at": "Γ", "least_direct_gap_eV": 1.82, "least_direct_gap_at": "Γ", "band_gap_with_spin_orbit_eV": 1.66}, "ground_state": {"method": "r²SCAN", "program": "dft", "energy_above_hull_meV_per_atom": 89, "band_gap_eV": 0.49, "magnetic_order": "none"}, "notes_on_the_results": {"notes": ["Spin–orbit coupling doesn't change the gap in r²SCAN on this structure, and so is taken not to change HSE06's.", "In hindsight, the test on AgO probably shows no error of HSE06's.", "The remaining notes are on the crystal's structure and ground state.", "Another structure of this formula, one built by analogy with a form of AuPO₄, in space group C2/c, lies 15 meV per atom below the crystal."]}, "run_times": {"this_property": ["HSE06 single point with band energies (24 atoms, 72 k-points, bands at 5 k-points): 61 s on 16 vCPUs (Intel Xeon).", "r²SCAN+SOC single point with band energies (24 atoms, 60 k-points, with a search for the band edges over many further k-points): 49 s on 16 vCPUs (Intel Xeon).", "Together these used 29 vCPU-minutes.", "Of these, the runs added for a study of the band edges with spin–orbit coupling (methods run: r²SCAN+SOC) used 13 vCPU-minutes.", "A calculation may also rest on runs that weren't added for it."]}}